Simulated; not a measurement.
{"formula": "Au8ZnAl2", "space_group": "P-1", "property": "relaxed structure and formation energy", "method": {"name": "r²SCAN", "program": "our DFT code", "known_error": "On alloys and other crystals with few anions or none in our tests, it missed measured formation enthalpies by 0.05 eV per atom and volumes by 1.5% on average. Its competing phases and elements may have used any of our builds. Put on one zero, their energies agreed within 0.13 meV per atom in nine of ten, but about one magnetic run in fifty ended in another state."}, "notes": ["A learned potential took the relaxation's first steps, and DFT finished it. No distortion of lower symmetry was looked for, except any that an order of spins or orbitals brings, so the crystal may be unstable against one.", "The values with spin–orbit coupling rest on a further run, with no atom moved. All the others leave it out. In our tests on six compounds, our DFT code and VASP differed by 0.01 eV per atom on average in the coupling's effect on the formation energy.", "The hull is built from a list of measured and predicted phases of these elements, in the same method. Most of those were relaxed by a learned potential and then loosely by DFT, which in a few left the potential's cell as it was.", "In our tests the cohesive energies of 22 transition metals missed by 0.4 eV per atom on average, and a compound carries its elements' errors in proportion.", "The states at the Fermi level are averaged over about 0.1 eV.", "A label such as Au1 counts that element's sites, in the structure's order.", "The formation energy is relative to fcc Au, hcp Zn and fcc Al.", "Our list of phases has no other structure of this formula, so none was compared."], "values": {"formation_energy_eV_per_atom": -0.228, "energy_above_hull_meV_per_atom": 8, "cohesive_energy_eV_per_atom": 3.5, "band_gap_eV": 0.0, "states_at_fermi_level_per_eV_per_atom": 0.22, "unenhanced_sommerfeld_coefficient_mJ_per_K2_per_mol_of_atoms": 0.51, "density_g_per_cm3": 14.94, "volume_Å3_per_atom": 17.13, "magnetic_order": "none", "formation_energy_with_spin_orbit_eV_per_atom": -0.239, "band_gap_with_spin_orbit_eV": 0.0, "states_at_fermi_level_with_spin_orbit_per_eV_per_atom": 0.22, "dimensions_of_bonding": 3, "is_polar": false, "nearest_neighbours_Å": {"Au–Al": 2.55, "Au–Zn": 2.7}, "neighbours": {"Au1": "2 Al at 2.60 and 2.63 Å, 1 Zn at 2.76 Å and 8 Au at 2.83 to 3.02 Å", "Au2": "3 Al (2 at 2.65 and 1 at 2.68 Å), 1 Zn at 2.81 Å and 8 Au at 2.91 to 3.12 Å", "Au3": "2 Al at 2.55 and 2.61 Å, 1 Zn at 2.70 Å and 7 Au at 2.83 to 2.95 Å", "Au4": "2 Al at 2.74 and 3.36 Å, 9 Au at 2.85 to 3.18 Å and 2 Zn at 2.88 and 2.90 Å", "Zn": "10 Au at 2.70 to 2.90 Å", "Al": "9 Au (8 at 2.55 to 2.74 and 1 at 3.36 Å)"}, "shortest_distances_of_other_pairs_Å": {"Al–Al": 3.93}, "lowest_mixture_of_other_formulas": [{"formula": "Au8Al3", "space_group": "R-3c", "share_of_atoms": 0.545, "formation_energy_eV_per_atom": -0.274, "structure_is_from": "the Materials Project"}, {"formula": "Au3Zn", "space_group": "Cmce", "share_of_atoms": 0.364, "formation_energy_eV_per_atom": -0.149, "structure_is_from": "the Materials Project"}, {"formula": "Au7Al4", "space_group": "P2_1/m", "share_of_atoms": 0.091, "formation_energy_eV_per_atom": -0.349, "structure_is_from": "our own calculations"}], "energy_above_that_mixture_meV_per_atom": 8}, "structure": {"cell": {"a": 4.827, "b": 5.985, "c": 7.423, "alpha": 109.05, "beta": 107.32, "gamma": 96.23}, "sites": [["Au", "2i", 0.1764, 0.9575, 0.374], ["Au", "2i", 0.216, 0.4448, 0.3364], ["Au", "2i", 0.2921, 0.648, 0.038], ["Au", "2i", 0.3689, 0.8609, 0.7596], ["Zn", "1a", 0, 0, 0], ["Al", "2i", 0.2684, 0.3717, 0.6776]], "relaxed_in": "r²SCAN", "before_relaxation": {"source": "a calculated one from the Alexandria database", "space_group": "P-1", "cell": {"a": 4.888, "b": 6.042, "c": 7.492, "alpha": 108.92, "beta": 107.51, "gamma": 96.29}, "sites": [["Au", "2i", 0.1799, 0.9566, 0.3762], ["Au", "2i", 0.2172, 0.4454, 0.3374], ["Au", "2i", 0.2914, 0.6457, 0.0373], ["Au", "2i", 0.367, 0.863, 0.7609], ["Zn", "1a", 0, 0, 0], ["Al", "2i", 0.2671, 0.3711, 0.6769]]}}, "notes_on_the_results": {"notes": ["The relaxed crystal is itself among the listed phases, one from Alexandria.", "No lower state came from starting with parallel spins."]}, "run_times": {"relaxation_and_ground_state": ["The learned potential PET-MAD, first guess at the structure, which DFT may not use (11 atoms): 10 s on 4 vCPUs (AMD EPYC).", "Our DFT code, r²SCAN single point (11 atoms, 48 k-points, spin-polarised): 23 s on 4 vCPUs (AMD EPYC).", "Our DFT code, r²SCAN single point, 4 runs (11 atoms): from 10 s (200 k-points, light settings) to 23 s (560 k-points) on 16 vCPUs (AMD EPYC), summing to 62 s.", "Our DFT code, r²SCAN relaxation, 2 runs (11 atoms): 31 s (225 k-points, 8 steps) and 49 s (560 k-points, 6 steps) on 16 vCPUs (AMD EPYC).", "Our DFT code, r²SCAN single point with band energies (11 atoms, 240 k-points, bands at 664 k-points): 30 s on 16 vCPUs (AMD EPYC).", "Our DFT code, r²SCAN single point with density of states (11 atoms, 96 k-points, 768-point k-mesh for the density of states): 22 s on 16 vCPUs (Intel Xeon).", "Our DFT code, r²SCAN+SOC single point with density of states (11 atoms, 96 k-points, 768-point k-mesh for the density of states): 70 s on 16 vCPUs (AMD EPYC).", "Together these used 73 vCPU-minutes."]}}